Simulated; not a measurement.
{"formula": "YNiAl2", "space_group": "Cmmm", "property": "electric field gradients and quadrupole couplings", "method": {"name": "r²SCAN", "program": "our DFT code", "known_error": "In our tests on 74 crystals, 83 quadrupole couplings of various elements lay typically 10% from the measured ones, and within 25% four times in five, though small ones can be far off."}, "notes": ["The gradients are for atoms at rest. Vzz is the tensor's principal value of largest size. A coupling is the size of eQVzz/h, for the isotope's tabulated quadrupole moment Q (Stone, IAEA, INDC(NDS)-0833, 2021). A site's number counts its element's sites in the structure's order.", "The gradient at Ni is less sure than the known error says. In our repeats of gradients over 0.3 × 10²¹ V/m² that passed our other checks, our DFT code's and VASP's sizes differed by over a quarter at 17 of 48 sites of Ni and 12 of 44 of Ir, against 4% of all others."], "caution": "Some of these results are doubtful; see the notes after them.", "values": {"sites": {"Y": {"Vzz_1e21_V_per_m2": 3.51, "asymmetry": 0.11}, "Ni": {"Vzz_1e21_V_per_m2": -1.09, "asymmetry": 0.69, "isotope": "61Ni", "quadrupole_coupling_size_MHz": 4.28, "highest_NQR_line_MHz": 2.3}, "Al1": {"Vzz_1e21_V_per_m2": 3.33, "asymmetry": 0.72, "Vzz_axis": "along a", "isotope": "27Al", "quadrupole_coupling_size_MHz": 11.8, "highest_NQR_line_MHz": 3.27}, "Al2": {"Vzz_1e21_V_per_m2": 3.1, "asymmetry": 0.52, "Vzz_axis": "along c", "isotope": "27Al", "quadrupole_coupling_size_MHz": 11.0, "highest_NQR_line_MHz": 3.14}, "Al3": {"Vzz_1e21_V_per_m2": 2.77, "asymmetry": 0.61, "Vzz_axis": "along c", "isotope": "27Al", "quadrupole_coupling_size_MHz": 9.81, "highest_NQR_line_MHz": 2.77}}}, "structure": {"cell": {"a": 4.176, "b": 17.599, "c": 4.002}, "sites": [["Y", "4i", 0, 0.3586, 0], ["Ni", "4j", 0, 0.0739, 0.5], ["Al", "2a", 0, 0, 0], ["Al", "2c", 0.5, 0, 0.5], ["Al", "4j", 0, 0.2078, 0.5]], "relaxed_in": "r²SCAN", "starting_structure": "a calculated one from the Open Quantum Materials Database"}, "ground_state": {"method": "r²SCAN", "program": "our DFT code", "energy_above_hull_meV_per_atom": 77, "magnetic_order": "none"}, "notes_on_the_results": {"notes": ["By Löwdin's projections, Al1's p orbital along the axis of Vzz holds 0.70 electrons, and the two across it 0.88 each on average; Al2's p orbital along the axis of Vzz holds 0.71 electrons, and the two across it 0.88 each on average; Al3's p orbital along the axis of Vzz holds 0.79 electrons, and the two across it 0.85 each on average. These counts move charge from anions to cations, so they compare only between sites with like neighbours, and to about 0.03 electron. In our tests an imbalance of under 0.2 electron followed the gradient poorly.", "At Y and Ni, a coarser mesh of k-points may change the gradient by up to a quarter, or by 0.04 × 10²¹ V/m² where it is small.", "The remaining notes are on the crystal's structure and ground state.", "The crystal lies 77 meV per atom above another structure of this formula, one from the Materials Project in space group Cmcm."]}, "run_times": {"this_property": ["Our DFT code, r²SCAN single point with electric field gradients, 2 runs (8 atoms): 8 s (1,200 k-points) and 15 s (2,816 k-points) on 16 vCPUs (Intel Xeon).", "Our DFT code, r²SCAN single point (8 atoms, 576 k-points): 43 s on 4 vCPUs (Intel Xeon).", "Together these used 9.0 vCPU-minutes."]}}